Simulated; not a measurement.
{"formula": "PaAs", "space_group": "Fm-3m", "property": "Bader charges", "method": {"name": "r²SCAN, with Bader's analysis of the density", "program": "our DFT code", "known_error": "In our tests on over 100 crystals, our DFT code's and VASP's mean charges of an element differed by 0.01 e in the median, and by about 0.3 e at most, in perchlorates, where our DFT code's match a calculation with all the electrons."}, "notes": ["A Bader charge is not an oxidation state: in a salt it's usually smaller, and in an alloy it also counts how the atoms share the space.", "Our own script averages the atoms' charges, and gives any maximum of the density on a bond between two like atoms of a non-metal or metalloid to those atoms.", "Electrons between the atoms, as in an electride, count as an atom's unless the density has a maximum there.", "The values leave out spin–orbit coupling.", "The remaining notes are on the crystal's structure and ground state.", "Few compounds of Pa have been made, so a missing competing phase is likelier than usual.", "DFT can miss strong correlation in the 5f bands of protactinium, so the real states at the Fermi level may be quite different."], "structure": {"cell": {"a": 5.782}, "sites": [["Pa", "4a", 0, 0, 0], ["As", "4b", 0.5, 0.5, 0.5]], "relaxed_in": "r²SCAN", "starting_structure": "a calculated one from the Materials Project"}, "values": {"mean_charges_e": {"Pa": 1.7, "As": -1.7}, "mean_basin_volumes_Å3": {"Pa": 22.0, "As": 26.3}}, "ground_state": {"method": "r²SCAN", "program": "our DFT code", "energy_above_hull_meV_per_atom": 0, "magnetic_order": "none"}, "run_times": {"this_property": ["Our DFT code, r²SCAN single point with Bader charges (2 atoms, 16×16×16 k-mesh): 8 s on 4 vCPUs (AMD EPYC)."]}}